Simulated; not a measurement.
{"formula": "Ag2ScInO4", "space_group": "P-3m1", "property": "Seebeck coefficient against doping and temperature", "of": {"carriers": "holes"}, "method": {"name": "Boltzmann equation at a constant relaxation time, on HSE06's bands with spin–orbit coupling, as our own script fitted them to its levels and r²SCAN's", "program": "The DFT code and BoltzTraP2 26.3.1", "known_error": "In our only tests with gaps over 1 eV in r²SCAN, on three oxides and TiCoSb, whose gaps reach 2.2 eV, it fell short of all 14 measured coefficients, typically by a third. Our checks add no k-points between the lines that a note describes, so a value can occasionally be off by several times what they show, above all where many bands cross near an edge, as in a supercell."}, "notes": ["Each mass is that of one parabolic band with as many holes and the same conductivity or Seebeck coefficient.", "The values without an axis are for grains of all orientations side by side.", "While one sign of carrier conducts, the coefficient depends on how the relaxation time changes with energy, and not on its length. The second set of values has scattering in proportion to the density of states, which in doped crystals missed measurements by more, nearly always falling short, and sometimes had the wrong sign.", "Doping only moves the Fermi level in the static crystal's bands, which is crude at 10²¹ per cm³. Phonon drag and polarons are left out, and whether the crystal can be so doped or so heated isn't calculated.", "The remaining notes are on the crystal's structure and ground state.", "r²SCAN puts Cu's and Ag's filled d levels too high, so such a compound's gap is typically 0.8 to 1.5 eV too narrow, and can close."], "caution": "Some of these results are doubtful; see the notes after them.", "structure": {"cell": {"a": 3.243, "c": 12.524}, "sites": [["Ag", "2d", "1/3", "2/3", 0.246], ["Sc", "1a", 0, 0, 0], ["In", "1b", 0, 0, 0.5], ["O", "2d", "1/3", "2/3", 0.0805], ["O", "2d", "1/3", "2/3", 0.4126]], "relaxed_in": "r²SCAN", "starting_structure": "a calculated one from the Open Quantum Materials Database"}, "values": {"net_doping_per_cm3": [1e+18, 1e+19, 1e+20, 1e+21], "seebeck_coefficient_microvolt_per_K": {"300 K": [709, 511, 314, 133], "600 K": [785, 587, 389, 196], "900 K": [825, 627, 429, 232]}, "seebeck_coefficient_with_scattering_by_density_of_states_microvolt_per_K": {"300 K": [660, 462, 268, 106], "600 K": [767, 569, 372, 189], "900 K": [828, 630, 432, 242]}, "seebeck_coefficient_by_axis_microvolt_per_K": {"a": {"300 K": [713, 515, 319, 138], "600 K": [792, 594, 396, 202], "900 K": [832, 633, 435, 238]}, "c": {"300 K": [695, 496, 299, 111], "600 K": [758, 559, 361, 165], "900 K": [795, 596, 398, 202]}}, "conductivity_over_relaxation_time_1e18_per_ohm_m_s": {"300 K": [0.024, 0.24, 2.4, 20], "600 K": [0.019, 0.19, 1.8, 17], "900 K": [0.017, 0.17, 1.6, 16]}, "conductivity_over_relaxation_time_by_axis_1e18_per_ohm_m_s": {"a": {"300 K": [0.028, 0.28, 2.7, 24], "600 K": [0.022, 0.22, 2.2, 21], "900 K": [0.021, 0.21, 2.0, 20]}, "c": {"300 K": [0.017, 0.17, 1.7, 13], "600 K": [0.011, 0.11, 1.1, 9.4], "900 K": [0.0086, 0.085, 0.85, 7.7]}}, "fermi_level_below_the_valence_band_top_eV": {"300 K": [-0.15, -0.09, -0.03, 0.04], "600 K": [-0.36, -0.24, -0.12, 0.01], "900 K": [-0.59, -0.41, -0.23, -0.04]}, "conductivity_mass_in_electron_masses": {"300 K": [1.2, 1.2, 1.2, 1.4], "600 K": [1.5, 1.5, 1.5, 1.6], "900 K": [1.7, 1.7, 1.7, 1.8]}, "seebeck_mass_in_electron_masses": {"300 K": [5.3, 5.3, 5.3, 5.1], "600 K": [4.8, 4.8, 4.8, 4.6], "900 K": [4.3, 4.3, 4.3, 4.2]}, "highest_power_factor_over_relaxation_time_1e10_W_per_m_K2_s": {"300 K": 38, "600 K": 66, "900 K": 86}, "doping_at_that_power_factor_per_cm3": {"300 K": 6e+20, "600 K": 1e+21, "900 K": 1e+21}, "seebeck_coefficient_at_that_power_factor_microvolt_per_K": {"300 K": 169, "600 K": 196, "900 K": 232}, "gap_of_these_bands_eV": 2.16}, "ground_state": {"method": "r²SCAN", "program": "dft", "energy_above_hull_meV_per_atom": 3, "magnetic_order": "none"}, "notes_on_the_results": {"notes": ["The bands are r²SCAN's, corrected by a fit to HSE06's own levels at 52 k-points. Near the edges the fit misses a point that is left out of it by about 1 meV, on average.", "The bands have a gap of 2.16 eV, against a gap of 1.25 eV in r²SCAN with spin–orbit coupling.", "The sums count the calculated bands' states within 1.2 eV of the band edges, with BoltzTraP2's limit on the Fermi function's argument (fd._FD_XMAX) set to 60. For the second set, our script finds the mean squared velocity at each energy in bins of 0.005 meV, on up to eight randomly shifted k-meshes.", "BoltzTraP2 interpolated the bands from 696 k-points that symmetry leaves distinct, and misses further points near the edges by about 1 meV. The crystal's lattice planes lie up to 12.5 Å apart, so each k-point near a band edge was put on a line of 12 across the zone, at right angles to those planes. As a check, the sums were repeated with lines of half as many, and with a Fourier series that is smoother from one line to the next, each time with other random shifts. That changes the given tables of Seebeck coefficients and conductivities by 1% or less, with a coefficient's size taken as at least 86 μV/K and at most 500.", "The highest power factor is sought among the dopings of 10¹⁷ to 10²¹ per cm³ that give the coefficient the carriers' own sign, and leave the Fermi level within 0.5 eV of the gap. At 600 and 900 K it is still rising at one of those limits."]}, "run_times": {"this_property": ["r²SCAN+SOC single point with band energies, 4 runs (8 atoms, 98 k-points): from 4 s (bands at 50 k-points) to 15 s (bands at 93 k-points) on 16 vCPUs, summing to 35 s.", "r²SCAN+SOC single point with band energies, 2 runs (8 atoms, 98 k-points, bands at 7 k-points): 13 to 18 s each on 4 vCPUs (Intel Xeon).", "Gaussian-process model of a hybrid's correction to the bands, 3 runs: 1 to 2 s each on 4 vCPUs (AMD EPYC), summing to 5 s.", "HSE06+SOC single point with band energies, 2 runs (8 atoms, 36 k-points, light settings): 31 s (bands at 25 k-points) and 91 s (bands at 20 k-points) on 16 vCPUs.", "r²SCAN+SOC single point with band energies, 2 runs (8 atoms, 98 k-points, bands at 166 k-points): 12 to 17 s each on 16 vCPUs (Intel Xeon).", "BoltzTraP2, band interpolation and Boltzmann transport, 3 runs (8 atoms, 5 bands): from 18 s (546 irreducible k-points) to 19 s (696 irreducible k-points) on 4 vCPUs (AMD EPYC), summing to 55 s.", "Together these used 56 vCPU-minutes."]}}